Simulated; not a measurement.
{"title": "A matched pair for the selective deposition of Mo: MoO₂Cl₂, with pyridine as the inhibitor, on Pt(111) and on HfO₂", "precursor": "MoO₂Cl₂ [dichlorodioxomolybdenum]", "inhibitor": "pyridine", "co-reactant": "H₂ [hydrogen]", "series": ["Selective deposition: MoO₂Cl₂ [dichlorodioxomolybdenum], after pyridine, on two surfaces. The first is each member in turn, and the second is amorphous HfO₂ with 6.7 OH per nm²", "Selective deposition: MoO₂Cl₂ [dichlorodioxomolybdenum], after each inhibitor, on two surfaces. The first is bare Pt(111), and the second is amorphous HfO₂ with 6.7 OH per nm²"], "method": "Plane-wave PAW DFT, on periodic slabs. Learned potentials quenched any glass and proposed the poses and paths, and r²SCAN+rVV10 refined the lowest, so it gives the structures, bond lengths and charges. The other functionals' energies are single points on those structures, with hybrids only where the slab has a gap. A lower pose or path may exist, and only a few sorts of first reaction were searched. On a layer those were up to three sorts at what is left of the surface, and one attack on the inhibitor.", "known_errors": "Such calculations failed our test of whether they predict a measured selectivity. A kinetic rule, which we fixed beforehand, turned their energies into a call of growth on one surface, on the other, or with no selectivity. It was right for 22 of 50 published cases (44%), where always saying “no selectivity” is right for 25. Of the 25 selective cases it got 6 and had 3 backwards, and it called 9 of the other 25 selective. Where all the functionals agreed it was right for 19 of 38. On 24 further cases it got 11, as does that same guess. This tests the slabs, the energies and that rule together, and says nothing of any one energy's accuracy. The simpler comparisons of rates that are given here weren't tested themselves, and neither they nor the methods' agreement should be read as a forecast of whether or where a film grows. Each surface is one small, ideal patch, which is taken to stay as it is. A rate is that of the most reactive site that was found, however scarce, so a face with few such sites can seem as reactive as one with many. Steps, grain boundaries, dirt, later reactions, the precursor's decomposition in the gas and the growth of nuclei are left out, so a ratio of first steps' rates isn't a film's selectivity. This method's transition states missed our check against measurements: r²SCAN+rVV10 put 18 of 19, mostly of small molecules on silicon and metals, lower against the gas than experiments do, and was off by 0.38 eV on average (76% of their mean size, or 3.7 decades in a rate at 250 °C), and rev-vdW-DF2 by 0.30 eV (59%). A second check judged r²SCAN+rVV10's mean errors by pass marks that we fixed beforehand. Its measurements are mostly of small molecules, and its desorptions mostly of weakly bound ones, near 200 K. The 55 free-energy barriers to desorption from metals were 22% off, mostly too high, which passes, but is no better than guessing one value for all (rev-vdW-DF2 was 30% off, mostly too low, and misses). Without Au and Ag r²SCAN+rVV10's error is 32%, which would miss. The 31 on bare oxides and graphite were 18% off, which passes (rev-vdW-DF2 was 29% off, and misses). The 20 prefactors of desorption were 1.5 decades off, mostly too high, which only just passes, but is no better than guessing one value for all. The 16 free-energy barriers to a first reaction on metals were 26% off, mostly too low, which misses (rev-vdW-DF2 was 26% off, mostly too low, and misses). The 14 free-energy barriers to a layer's decomposition on metals were 51% off, mostly too high, which misses, and is no better than guessing one value for all (rev-vdW-DF2 was 50% off, and misses). The worst was four times too high, in a perfect layer that left its fragments no free site, and 3 more layers gave no value. The 10 chances that a precursor reacts at a collision were 4.2 decades off, too high in 8, which misses, and is no better than guessing one value for all (rev-vdW-DF2 was 4.0 decades off, too high in 8, and misses). About half of those references are our estimates from the dose that saturates a face, whereas the calculation is for its best site. The 12 chances that H₂ or CH₄ reacts at a collision with a metal were 1.6 decades off, too high in 12, which passes (rev-vdW-DF2 was 1.0 decades off, too high in 10, and passes). The 43 full layers' densities were 27% off, which misses. On metals the outcome was right for 42 of 43 molecules that react on heating, and 18 of 27 that leave whole, which misses. Another 5 of its slowest cases hadn't ended. No rate was checked for a precursor of Mo, Ru or Hf, on a native oxide, or for any precursor on a layer.", "definitions": "Energies are electronic ones, in eV, with no zero-point term. A binding energy, a top and a reaction energy count from the surface and the molecule apart, and are negative where they lie lower. A reaction's top is its highest saddle, or what stands in for one, and its products may lie higher still. Its barrier is that top above the whole molecule's bound state, as it's given. No barrier was searched between that state and the gas or a path's start, so the desorption barrier is taken as the binding's size. A reaction's values are those of the site where its path was followed, and its product may lie lower at another. A table of the fastest reaction's rates takes each method's own fastest at each temperature. But on a layer each reaction's way in from the gas was followed too, and gives the top where it's the harder step. A layer's loss counts from the intact layer, with any co-reactant apart. It's that of one of the better-held molecules, so a weaker one may go sooner, and the last ones later. A method that has no value for it is given r²SCAN+rVV10's in the fates. Those and the uptakes are a freshly dosed layer's, before any co-reactant. A star marks what is bound to the surface, and ·H a molecule or ligand that has taken up a hydrogen.", "rates": {"about": "Rates are by transition-state theory, from each named method's energies on r²SCAN+rVV10's structures, with a value for each temperature. The spread is the range of the methods' logarithms. rev-vdW-DF2 and optB88-vdW are close kin, so their agreement shows little. Gases are ideal, with their translation, rigid rotation, symmetry number and spin. Calculated vibrations are r²SCAN+rVV10's harmonic ones, of the whole molecule and of the surface's light atoms that it engages. A small imaginary one counts as real, and any under 50 cm⁻¹ is raised to that. Vibrations from the clean face are r²SCAN+rVV10's harmonic ones for the same sort of state without the inhibitor, so they leave out any entropy that crowding takes. Estimated vibrations come from a rule of ours, which turns a gas's rigid motions into soft vibrations and is fitted to calculated ones, so their prefactors are only typical ones. On 919 calculated states, most of them outside that fit, it misses the free energy's thermal part by 12% on average (about 13-fold in a rate at 280 °C), and by far more with bulky ligands, so it's shifted to match a like calculated state where there is one. Every site is taken to cover 0.2 nm², to match the calculated one, to ignore its neighbours and to trap each molecule that strikes it while it's empty. Desorption follows from that by detailed balance. “At once” marks a constant over kT/h, about 10¹³ s⁻¹, where this theory fails and no spread is given. A reaction's rate is how fast an unreacted site is converted for good, if that were its only reaction. A product can fall back until its by-product leaves, or until a further step uses it up, which is assumed to take a second. Only the time that a site spends unreacted is counted, so a rate can exceed that step's. A layer's group that leaves as a molecule counts as lost only once it's in the gas. An H atom that splits off an arriving molecule on a metal is assumed not to return. The rate includes the wait for a molecule, so it can't exceed the collisions, and methods that all reach that limit may still differ on the barrier. Tunnelling, other conformers and a weakly bound molecule's free gliding are left out, so the spread isn't the whole error. These are single steps on an ideal face, and not rates of growth.", "celsius": [250, 400, 550], "pressures_Pa": {"precursor": 10, "inhibitor": 100, "co-reactant": 100}}, "surfaces": {"Pt(111)": {"is": "bare Pt(111)", "work_function_eV": {"r²SCAN+rVV10": 5.82}}, "HfO₂": {"is": "amorphous HfO₂ with 6.7 OH per nm²", "note": "This is one patch of 1.2 nm² of one glass, whose sites differ from each other and from other patches'.", "slab's_band_edges_from_the_vacuum_eV": {"r²SCAN+rVV10": {"highest_filled": -5.69, "lowest_empty": -1.4}, "HSE06-D3(BJ)": {"highest_filled": -6.39, "lowest_empty": -1.07}}}}, "precursor_on_the_clean_surfaces": {"Pt(111)": {"cell": "1.07 nm², 64 atoms before the gas, 3×3 k-points and 570 eV", "doubts": ["Some of these results are doubtful; see the notes after them."], "whole_molecule": {"held_by": "3 bonds between its Mo and the face's Pt, 2 bonds between its Cl and the face's Pt and 1 bond between its O and the face's Pt", "shortest_distances_Å": {"its Mo to the face's Pt": 2.48, "its Cl to the face's Pt": 2.33, "its O to the face's Pt": 2.1}, "its_most_stretched_bond": "Mo–Cl, by 22%", "bader_charge_of_the_bound_molecule_e": -0.21, "binding_energy_eV": {"r²SCAN+rVV10": -1.71, "rev-vdW-DF2": -1.19, "optB88-vdW": -1.2, "spread": "0.52 eV (30%)"}, "vibrations": "calculated", "desorption": {"log10_prefactor_per_second_at_400_C": 17.3, "log10_rate_constant_per_second": {"r²SCAN+rVV10": [2.1, 5.5, 7.7], "rev-vdW-DF2": [7.1, 9.4, 10.8], "optB88-vdW": [7.0, 9.3, 10.8], "spread": [5.0, 3.9, 3.1]}}}, "fastest_reaction_by_r²SCAN+rVV10_at_400_C": {"equation": "MoO₂Cl₂ → MoO₂Cl* + Cl*", "doubts": ["Some of these results are doubtful; see the notes after them."], "sort": "scission of its Mo–Cl bond", "lengths_at_its_top_Å": {"Mo–Cl, parting": 3.73}, "bader_charge_of_the_gas's_atoms_at_its_end_e": -0.18, "reaction_energy_eV": {"r²SCAN+rVV10": -1.91, "rev-vdW-DF2": -1.33, "optB88-vdW": -1.3, "spread": "0.61 eV (32%)"}, "vibrations": "calculated", "log10_prefactor_per_second_at_400_C": 13.2, "notes_on_the_results": {"doubts": ["By r²SCAN+rVV10 at 400 °C its product mostly falls back, so its rate rests on the assumed further step, and would be higher if that is quicker, as when its parts move apart on the metal or one of them desorbs.", "Another proposed path, which might be lower, came to nothing in DFT.", "One of its bonds parts where no saddle was located, so its saddle is that of another stage."]}}, "notes_on_the_results": {"doubts": ["The bound molecule has a bond far longer than in the gas (Mo–Cl, by 22%), so it's only loosely called whole.", "The program warned of the electronic state or energy of the bound molecule (unconfirmed nonmagnetic state)."]}}, "HfO₂": {"cell": "1.19 nm², 105 atoms before the gas, 1×1 k-points and 540 eV", "doubts": ["Some of these results are doubtful; see the notes after them."], "whole_molecule": {"held_by": "2 bonds between its Mo and the face's O, 1 bond between its O and the face's Hf, 1 hydrogen bond between its Cl and the face's H and 1 hydrogen bond between its O and the face's H", "shortest_distances_Å": {"its Mo to the face's O": 2.07, "its O to the face's Hf": 2.21, "its Cl to the face's H": 2.14}, "its_most_stretched_bond": "Mo–Cl, by 9%", "bader_charge_of_the_bound_molecule_e": -0.22, "binding_energy_eV": {"r²SCAN+rVV10": -1.92, "rev-vdW-DF2": -1.5, "optB88-vdW": -1.7, "HSE06-D3(BJ)": -1.88, "ωB97M-V": -1.86, "spread": "0.42 eV (22%)"}, "vibrations": "calculated", "desorption": {"log10_prefactor_per_second_at_400_C": 18.1, "log10_rate_constant_per_second": {"r²SCAN+rVV10": [0.8, 4.7, 7.1], "rev-vdW-DF2": [4.8, 7.8, 9.7], "optB88-vdW": [3.0, 6.4, 8.5], "HSE06-D3(BJ)": [1.3, 5.0, 7.4], "ωB97M-V": [1.4, 5.1, 7.5], "spread": [4.0, 3.1, 2.6]}}}, "fastest_reaction_by_r²SCAN+rVV10_at_400_C": {"equation": "O–H* + MoO₂Cl₂ → O–MoO₂Cl* + HCl", "doubts": ["Some of these results are doubtful; see the notes after them."], "sort": "exchange of its Cl with the face's O–H", "lengths_at_its_top_Å": {"O–H, parting": 1.37, "H–Cl, forming": 1.44, "Mo–O, forming": 1.89}, "reaction_energy_with_the_by_product_in_the_gas_eV": {"r²SCAN+rVV10": -1.02, "rev-vdW-DF2": -0.77, "optB88-vdW": -0.89, "HSE06-D3(BJ)": -1.1, "ωB97M-V": -1.01, "spread": "0.33 eV (32%)"}, "the_same_with_the_product_settled_to_a_lower_form_which_the_rates_do_not_use_eV": {"r²SCAN+rVV10": -1.22, "rev-vdW-DF2": -0.93, "optB88-vdW": -1.05, "HSE06-D3(BJ)": -1.31, "ωB97M-V": -1.21, "spread": "0.38 eV (31%)"}, "desorption_barrier_of_the_by_product_eV": {"r²SCAN+rVV10": 0.36, "rev-vdW-DF2": 0.33, "optB88-vdW": 0.36, "HSE06-D3(BJ)": 0.38, "ωB97M-V": 0.28, "spread": "0.10 eV (28%)"}, "vibrations": "calculated", "log10_prefactor_per_second_at_400_C": 12.4, "notes_on_the_results": {"doubts": ["An approximate top stands in for its transition state, so its rate is rough.", "Its top is a saddle that a separate search of ours found, and wasn't converged again here."]}}, "other_reactions": [{"equation": "MoO₂Cl₂ → MoO₂Cl* + Cl*", "doubts": ["Some of these results are doubtful; see the notes after them."], "r²SCAN+rVV10": {"reaction_energy_eV": -1.87}, "notes_on_the_results": {"doubts": ["At 400 °C its product mostly falls back.", "One of its bonds parts where no saddle was located, so its saddle is that of another stage.", "Its saddle is very loose, or another motion's."]}}, {"equation": "O–H* + MoO₂Cl₂ → O–MoOCl₂(OH)*", "doubts": ["Some of these results are doubtful; see the notes after them."], "r²SCAN+rVV10": {"reaction_energy_eV": -1.96}, "notes_on_the_results": {"doubts": ["At 400 °C its product mostly falls back.", "Its reaction energy is that of a lower form of the product, to which no way was calculated."]}}], "notes_on_the_results": {"doubts": ["D3's coefficients for Mo switch near these structures, by a step of about 0.09 eV for each such atom, so HSE06-D3(BJ)'s values are less sure."]}}}, "inhibitor_on_the_clean_surfaces": {"Pt(111)": {"cell": "1.07 nm², 64 atoms before the gas, 3×3 k-points and 570 eV", "doubts": ["Some of these results are doubtful; see the notes after them."], "whole_molecule": {"held_by": "5 bonds between its C and the face's Pt and 1 bond between its N and the face's Pt", "shortest_distances_Å": {"its C to the face's Pt": 2.15, "its N to the face's Pt": 2.13}, "its_most_stretched_bond": "C–C, by 6%", "bader_charge_of_the_bound_molecule_e": -0.02, "binding_energy_eV": {"r²SCAN+rVV10": -2.09, "rev-vdW-DF2": -1.61, "optB88-vdW": -1.42, "spread": "0.67 eV (32%)"}, "vibrations": "calculated", "desorption": {"log10_prefactor_per_second_at_400_C": 18.8, "log10_rate_constant_per_second": {"r²SCAN+rVV10": [-0.6, 3.8, 6.5], "rev-vdW-DF2": [4.1, 7.4, 9.5], "optB88-vdW": [5.9, 8.8, 10.6], "spread": [6.5, 5.0, 4.1]}}}, "fastest_reaction_by_r²SCAN+rVV10_at_400_C": {"equation": "pyridine → C₅H₄N* + H*, by C–H scission", "doubts": ["Some of these results are doubtful; see the notes after them."], "sort": "scission of one of its C–H bonds", "lengths_at_its_top_Å": {"C–H, parting": 1.29}, "bader_charge_of_the_gas's_atoms_at_its_end_e": 0.04, "reaction_energy_eV": {"r²SCAN+rVV10": -2.01, "rev-vdW-DF2": -1.65, "optB88-vdW": -1.62, "spread": "0.39 eV (19%)"}, "vibrations": "calculated", "log10_prefactor_per_second_at_400_C": 14.5, "notes_on_the_results": {"doubts": ["By r²SCAN+rVV10 at 400 °C its H could return within a second, so its rate holds only if that H is carried off."]}}, "notes_on_the_results": {"doubts": ["The program warned of the electronic state or energy of the bound molecule (unconfirmed nonmagnetic state)."]}}, "HfO₂": {"cell": "1.19 nm², 105 atoms before the gas, 1×1 k-points and 540 eV", "whole_molecule": {"held_by": "1 bond between its N and the face's Hf", "shortest_distances_Å": {"its N to the face's Hf": 2.52}, "bader_charge_of_the_bound_molecule_e": 0.04, "binding_energy_eV": {"r²SCAN+rVV10": -1.37, "rev-vdW-DF2": -1.19, "optB88-vdW": -1.4, "HSE06-D3(BJ)": -1.48, "ωB97M-V": -1.47, "spread": "0.29 eV (21%)"}, "vibrations": "calculated", "desorption": {"log10_prefactor_per_second_at_400_C": 16.8, "log10_rate_constant_per_second": {"r²SCAN+rVV10": [5.1, 7.7, 9.3], "rev-vdW-DF2": [6.8, 9.0, 10.4], "optB88-vdW": [4.7, 7.5, 9.1], "HSE06-D3(BJ)": [4.0, 6.9, 8.6], "ωB97M-V": [4.1, 7.0, 8.7], "spread": [2.8, 2.1, 1.8]}}}, "reactions": "None was found, of the sorts that are searched."}}, "inhibitor_layers": {"Pt(111)": {"form": "a layer of C₅H₄N from pyridine, held by C–Pt and N–Pt bonds (pyridine → C₅H₄N* + ½ H₂)", "molecules_in_the_cell": 7, "molecules_per_nm2": 4.2, "height_Å": 5.3, "bonds_to_the_face": {"C–Pt": {"for_each_molecule": 1.1, "mean_Å": 2.0}, "N–Pt": {"for_each_molecule": 1.0, "mean_Å": 2.05}}, "share_of_the_face_hidden_from_above": 0.87, "widest_opening_from_above_Å": 1.8, "widest_opening_with_one_missing_Å": 3.1, "energy_of_adding_the_first_eV": {"r²SCAN+rVV10": -1.65, "rev-vdW-DF2": -1.4, "optB88-vdW": -1.38, "spread": "0.27 eV (16%)"}, "loss_by_H₂": {"equation": "C₅H₄N* + H₂ → pyridine + H*", "doubts": ["Some of these results are doubtful; see the notes after them."], "reaction_energy_with_the_by_product_in_the_gas_eV": {"r²SCAN+rVV10": 0.77, "rev-vdW-DF2": 0.63, "optB88-vdW": 0.75, "spread": "0.14 eV (18%)"}, "the_same_with_the_product_settled_to_a_lower_form_which_the_rates_do_not_use_eV": {"r²SCAN+rVV10": 0.66, "rev-vdW-DF2": 0.54, "optB88-vdW": 0.67, "spread": "0.13 eV (20%)"}, "vibrations": "calculated", "log10_rate_per_molecule_per_second": {"r²SCAN+rVV10": [0.5, 1.5, 2.0], "rev-vdW-DF2": [-0.1, 0.9, 1.6], "optB88-vdW": [-0.9, 0.2, 1.0], "spread": [1.4, 1.3, 1.0]}, "notes_on_the_results": {"doubts": ["The layer is crowded, in that its weakest molecule gains 0.6 eV less than a lone one in r²SCAN+rVV10. Any one molecule's loss can relieve that, so a fast loss may only thin the layer."]}}}, "HfO₂": {"form": "a layer of whole pyridine molecules (pyridine → pyridine*)", "doubts": ["Some of these results are doubtful; see the notes after them."], "molecules_in_the_cell": 2, "molecules_per_nm2": 1.7, "height_Å": 3.2, "bonds_to_the_face": {"N–Hf": {"for_each_molecule": 1.0, "mean_Å": 2.47}}, "share_of_the_face_hidden_from_above": 0.38, "widest_opening_from_above_Å": 7.4, "widest_opening_with_one_missing_Å": 9.1, "face's_protons_left_in_the_cell": {"O–H": 8}, "energy_of_adding_the_first_eV": {"r²SCAN+rVV10": -1.37, "rev-vdW-DF2": -1.19, "optB88-vdW": -1.4, "HSE06-D3(BJ)": -1.48, "ωB97M-V": -1.47, "spread": "0.29 eV (21%)"}, "notes_on_the_results": {"doubts": ["By r²SCAN+rVV10 this form wouldn't be taken up in 100 s at 100 Pa and then stay for a second, between 100 and 300 °C, so the layer may not form.", "The layer that we call full hides 38% of the face, not counting the face's own groups, and has an opening 7.4 Å wide. One more molecule can be added, and only our criterion on its energy stops the layer there."]}}}, "precursor_on_a_full_layer": {"Pt(111)": {"cell": "1.67 nm², with 170 atoms in the slab and its layer, 2×2 k-points and a cutoff of 570 eV", "doubts": ["Some of these results are doubtful; see the notes after them."], "whole_molecule": {"held_by": "the charge that it has traded with the surface, with no bond or hydrogen bond, going by distances", "shortest_distances_Å": {"its O to an inhibitor's H": 2.26}, "height_of_its_Mo_above_the_undisturbed_layer's_highest_heavy_atom_Å": 2.0, "bader_charge_of_the_bound_molecule_e": -0.62, "binding_energy_eV": {"r²SCAN+rVV10": -0.97, "rev-vdW-DF2": -0.83, "optB88-vdW": -1.05, "spread": "0.22 eV (23%)"}, "vibrations": "estimated", "desorption": {"log10_prefactor_per_second_at_400_C": 16.4, "log10_rate_constant_per_second": {"r²SCAN+rVV10": [8.4, 10.2, 11.3], "rev-vdW-DF2": [9.8, 11.3, 12.2], "optB88-vdW": [7.7, 9.7, 10.9], "spread": [2.1, 1.6, 1.3]}}}, "other_reactions": [{"equation": "[C₅H₄N]* + MoO₂Cl₂ → Cl* + [C₅H₄N]MoO₂Cl*, where the inhibitor's group is in square brackets", "doubts": ["Some of these results are doubtful; see the notes after them."], "r²SCAN+rVV10": {"reaction_energy_eV": 0.33}, "notes_on_the_results": {"doubts": ["At 400 °C its product mostly falls back.", "Its saddle wasn't followed down to the reactants and the products."]}}], "notes_on_the_results": {"doubts": ["The bound precursor is partly or wholly an ion, with no bond to the face or the layer. Such ions repel, so this binding holds only for about one to a cell, and doesn't show that they would fill the sites. No hybrid checked that transfer of charge, which semilocal functionals tend to overstate."]}}, "HfO₂": "It wasn't calculated, since this layer isn't shown to stay at any of these temperatures, by any of the methods."}, "precursor_on_a_layer_with_one_molecule_missing": {"Pt(111)": {"cell": "1.67 nm², with 160 atoms in the slab and its layer, 2×2 k-points and a cutoff of 570 eV", "not_searched": ["No further reaction was searched, since in the learned potential the precursor reacts freely with the face itself."], "whole_molecule": {"held_by": "bonding of its Mo to the face's Pt and bonding of its O to the face's Pt", "shortest_distances_Å": {"its Mo to the face's Pt": 2.55, "its O to the face's Pt": 2.07}, "height_of_its_Mo_above_the_undisturbed_layer's_highest_heavy_atom_Å": -1.9, "bader_charge_of_the_bound_molecule_e": -0.7, "binding_energy_eV": {"r²SCAN+rVV10": -1.69, "rev-vdW-DF2": -1.2, "optB88-vdW": -1.4, "spread": "0.49 eV (29%)"}, "vibrations": "estimated", "desorption": {"log10_prefactor_per_second_at_400_C": 17.4, "log10_rate_constant_per_second": {"r²SCAN+rVV10": [1.8, 5.3, 7.5], "rev-vdW-DF2": [6.5, 8.9, 10.5], "optB88-vdW": [4.6, 7.5, 9.3], "spread": [4.7, 3.6, 3.0]}}}, "fastest_reaction_by_r²SCAN+rVV10_at_400_C": {"equation": "MoO₂Cl₂ → MoO₂Cl* + Cl*", "doubts": ["Some of these results are doubtful; see the notes after them."], "sort": "scission of its Mo–Cl bond", "lengths_at_its_top_Å": {"Mo–Cl, parting": 2.56}, "reaction_energy_eV": {"r²SCAN+rVV10": -1.85, "rev-vdW-DF2": -1.27, "optB88-vdW": -1.37, "spread": "0.58 eV (31%)"}, "vibrations": "from the clean face and estimated", "log10_prefactor_per_second_at_400_C": 13.2, "notes_on_the_results": {"doubts": ["By r²SCAN+rVV10 at 400 °C its product mostly falls back, so its rate rests on the assumed further step, and would be higher if that is quicker, as when its parts move apart on the metal or one of them desorbs."]}}}, "HfO₂": "It wasn't calculated, since this layer isn't shown to stay at any of these temperatures, by any of the methods."}, "comparison": {"about": "These are calculated steps on ideal slabs, and no forecast of whether or where a film grows, even where the methods agree. A rule that we built on such steps called 22 of 50 published cases of selective deposition rightly (44%), where always saying “no selectivity” gets 25. What follows comes from the same states as the rates above. The precursor's uptake is how often an empty site gains it for at least a second. Where the bound molecule stays that long, every collision is assumed to count, less any that a calculated saddle before that state turns back. Otherwise it's the collisions times the chance of its likeliest reaction that leaves its central atom there. It has a range where a product can fall back or carry that atom off, or where the whole molecule, if it ignored its neighbours, would fill most sites but leaves within a second, as the further step that uses that state up takes a second or no time. Where r²SCAN+rVV10 has a by-product leave within that second, its calculated exit is the further step, and gives no range. By our own criterion the inhibitor stays where a lone molecule takes the layer's form within 100 s at 100 Pa, and then can't return to the gas within a second. A form that loses an H to a metal, or an acidic one to a bare metallic nitride's N or a metal's adsorbed O (whose hop to the metal is assumed), stays instead unless it's over 0.2 eV uphill in free energy, with that H adsorbed or gone as H₂ at 0.1 Pa, and always where we lack the H's energy. The layer is then taken to be complete, unless heat removes one of its molecules, or takes one over the top of a scission on a metal (other than a β hydrogen's), within a second, which may only thin it, and the precursor then has no rate. Nor has it where a form that wouldn't last crosses such a top, or loses one of two fragments other than H, sooner than it returns to the gas. Otherwise, where no form stays the surface is taken to be clean, though a few molecules may still break there, and where only another form does, whose layer wasn't calculated, the precursor has no rate. A layer is full by our own cut-off on what a further molecule gains, and a missing molecule's site is as it was before the inhibitor came. Further bonds, cross-links and reactions of a molecule's leftover ligands are left out, and only a few sorts of loss were searched. A form that has given off a by-product is assumed not to return, though on a hydroxylated oxide it might, by taking a neighbouring OH's proton.", "the_inhibitor's_fate": {"Pt(111)": {"note": "These leave out its decomposition, which has no calculated rate.", "r²SCAN+rVV10": ["stays unless it decomposes", "stays unless it decomposes", "stays unless it decomposes"], "rev-vdW-DF2": ["stays unless it decomposes", "stays unless it decomposes", "stays but may not fill its layer"], "optB88-vdW": ["stays unless it decomposes", "stays unless it decomposes", "stays but may not fill its layer"]}, "HfO₂": {"r²SCAN+rVV10": ["doesn't stay", "doesn't stay", "doesn't stay"], "rev-vdW-DF2": ["doesn't stay", "doesn't stay", "doesn't stay"], "optB88-vdW": ["doesn't stay", "doesn't stay", "doesn't stay"], "HSE06-D3(BJ)": ["doesn't stay", "doesn't stay", "doesn't stay"], "ωB97M-V": ["doesn't stay", "doesn't stay", "doesn't stay"]}}, "log10_of_the_precursor's_uptake_on_Pt(111)_over_that_on_HfO₂": {"without the inhibitor": {"r²SCAN+rVV10": [-0.2, "-3.6 to 0.0", "-6.0 to 0.0"], "rev-vdW-DF2": ["-5.3 to 0.0", "-7.9 to 0.0", "-9.4 to 0.1"], "optB88-vdW": ["-5.6 to 0.0", "-8.1 to 0.0", "-9.7 to 0.0"], "spread": [5.4, 4.5, 3.7]}}, "at_400_C": {"the inhibitor": "By r²SCAN+rVV10, on Pt(111) the inhibitor stays unless it decomposes, and on HfO₂ it doesn't stay. On Pt(111) the layer's form lasts only if the H that it loses is carried off. On Pt(111) H₂ removes a better-held molecule of the layer in about 10^-1 s (C₅H₄N* + H₂ → pyridine + H*, +0.8 eV), which may only thin it, as it's crowded. What that leaves can differ from the calculated gap. On Pt(111) no rate is given for the layer's loss by heat.", "without the inhibitor": "By r²SCAN+rVV10, on Pt(111) the precursor is taken up by reacting (MoO₂Cl₂ → MoO₂Cl* + Cl*), at about 10^1 s⁻¹, or at about 10^4 s⁻¹ if that product, which can fall back, is used up at once. On Pt(111) part of that reaction's way has no calculated top, so the rate may be too high. On Pt(111) that reaction may have an easier way than the one that is given, so the rate may be too low. On HfO₂ the precursor is taken up by reacting (O–H* + MoO₂Cl₂ → O–MoO₂Cl* + HCl), at very roughly 10^4 s⁻¹. On HfO₂ the top is approximate, so the rate is rough. Its calculated uptake is left undecided between the two by all 3 methods. It's over 1 s⁻¹ on both by r²SCAN+rVV10."}}}